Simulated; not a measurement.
{"material": "Im-3m Mo(110) on Pbcn W₂C(111)", "family": "joints between two conductors", "design": {"substrate": "W2C", "film": "Mo", "fit": 1}, "method": "One abrupt interface between two stoichiometric slabs in vacuum, at 0 K, with the film strained to the substrate. Indices are on the axes of each space group's standard setting. Each crystal was relaxed beforehand in r²SCAN+rVV10 in VASP. The learned potential PET-MAD ranked its faces and endings, and with D3 chose the arrangement, and but for magnetic metals and some other magnets set the film's thinning and inner displacements and each slab's far face, which DFT holds as they are. r²SCAN+rVV10 in our DFT code (PAW, 480 eV, dipole correction) relaxed up to 6 Å on each side of the interface, and the same atoms of each slab alone, for up to three pairs of endings. The values are those of the pair with the highest work of separation less the cost of its two cuts, which is the potential's less what the bare slabs gain in DFT.", "check_against_measurements": {"summary": "The works were compared with published values for 30 pairs. The 6 pairs of solid elements, whose values rest on estimated surface energies, were 0.27 J/m² off (root mean square), but the 24 of a metal on a carbide, nitride or boride, mostly measured as liquid drops and then raised by 28% (the median by which the solid metals' calculated surface energies exceed their liquids' measured surface tensions), were 1.3 J/m² too high on average, and their differences hardly beat predicting none (1.15 against 1.26 J/m²). The work functions of 41 faces, nearly all of elements, were 0.31 eV off, and 0.11 eV too low on average. Works between other compounds, and the distance, are unchecked. About a fifth of the library was added after this comparison: most of its magnets, ordered alloys and semimetals, every crystal of over 24 atoms, and those with Pr, Nd or a noble gas.", "properties": {"work of separation": {"bar": "missed, with an error in a change of 1.18 J/m², against a bar of 0.45 and 1.44 for predicting no change", "least_change_taken_as_resolved": "1.45 J/m²"}, "contact potential": {"bar": "missed, with an error in a change of 0.41 eV, against a bar of 0.30 and 0.82 for predicting no change", "least_change_taken_as_resolved": "0.45 eV"}}}, "warnings": ["Nothing tests how far the two crystals would react in time, or whether this interface could be grown. Other faces, endings or oxygen contents can give very different values."], "substrate": {"formula": "W2C", "space_group": "Pbcn", "lattice_lengths_A": [4.705, 6.063, 5.194], "face": "(111)", "cells_in_the_ending": 1, "outer_planes_before_relaxing": "W₂, W₂ at 0.9 Å, WC₂ at 1.3 Å, WC₂ at 1.9 Å", "on_the_relaxed_bare_face": "each element's outermost atom lies at a depth of 0.0 Å for W and 0.8 Å for C", "bare_work_function_eV": 4.44}, "film": {"formula": "Mo", "space_group": "Im-3m", "lattice_lengths_A": [3.149, 3.149, 3.149], "face": "(110)", "cells_in_the_ending": 1, "outer_planes_before_relaxing": "Mo, Mo at 2.2 Å", "note": "The lattice lengths are the unstrained crystal's, and the bare levels the strained film's.", "bare_work_function_eV": 4.66}, "fit": "7 cells of Mo(110) on 1 of W₂C(111), with [3-31] along [10-1], in 49.0 Å² and 90 atoms; the film is strained by +2.6% and −2.6% in the plane and +0.1% along its normal", "values": {"work_of_separation_J_per_m2": 5.08, "shortest_distance_across_A": 2.17, "contact_potential_eV": 0.21}, "standard_errors": {}, "definitions": {"work_of_separation_J_per_m2": "The energy to part the interface into two relaxed slabs, with the film still strained.", "shortest_distance_across_A": "The shortest distance between an atom of the substrate and one of the film.", "contact_potential_eV": "The film's work function less the substrate's, on the bare faces that join."}, "search": ["the learned potential PET-MAD, with D3's dispersion, relaxed 30 placings of 3 pairs of endings, and has a work of separation of 5.30 J/m² for this one", "W₂C ends, before relaxing and in one cell of its face, in W₂, W₂ at 0.9 Å, WC₂ at 1.3 Å, WC₂ at 1.9 Å"], "other_endings": ["in the same DFT with W₂C ending in W₂, WC₂ at 0.5 Å, WC₂ at 1.2 Å, W₂ at 1.6 Å, which ranks 0.35 J/m² behind: contact potential +0.33 eV and work of separation 4.72 J/m², with a bare work function of 4.33 eV for W₂C and Mo–C nearest across (its joined cell's furthest atom, of Mo, moved 0.80 Å)", "in the same DFT with W₂C ending in W, W₂ at 0.7 Å, WC₂ at 1.1 Å, WC₂ at 1.7 Å (the cut goes through a plane of W₂, and leaves it partly filled, with W), which ranks 0.53 J/m² behind: contact potential +0.39 eV and work of separation 4.54 J/m², with a bare work function of 4.27 eV for W₂C and Mo–C nearest across (its joined cell's furthest atom, of Mo, moved 0.40 Å)"], "bonding": "shortest distance across 2.17 Å (Mo–C, the film's atom first); contacts within 1.17 times their covalent radii and 0.7 Å of both atoms' shortest: Mo–C 4.1 per nm² at 2.17–2.24 Å, Mo–W 26.5 per nm² at 2.49–3.37 Å", "structure": {"cell_A": [[7.008, 0.0, 0.0], [-3.158, 6.994, 0.0], [0.0, 0.0, 38.4]], "symbols": "W W C C W W C C W W W W W W C C W W C C W W W W W W C C W W C C W W W W W W C C W W C C W W W W Mo Mo Mo Mo Mo Mo Mo Mo Mo Mo Mo Mo Mo Mo Mo Mo Mo Mo Mo Mo Mo Mo Mo Mo Mo Mo Mo Mo Mo Mo Mo Mo Mo Mo Mo Mo Mo Mo Mo Mo Mo Mo", "substrate_atoms": 48, "positions_from_the_learned_potential_A": [[1.75, 3.14, 7.38], [4.01, 1.18, 7.58], [0.43, 4.69, 7.46], [1.95, 1.04, 7.31], [-0.05, 0.94, 7.97], [-0.97, 6.05, 8.11], [5.49, 2.45, 8.13], [3.95, 5.86, 8.12], [1.88, 5.85, 8.47], [4.03, 3.86, 8.71], [-0.13, 3.54, 9.22], [2.16, 1.66, 9.53], [5.04, 1.38, 10.09], [4.08, 6.45, 10.31], [3.6, 2.84, 10.52], [2.0, 6.29, 10.52], [-0.09, 6.16, 10.72], [2.17, 4.26, 11.08], [1.66, 0.64, 11.31], [0.09, 4.14, 11.28], [5.01, 4.03, 11.52], [0.2, 2.1, 11.77], [3.11, 1.78, 12.3], [2.12, 6.92, 12.54], [-1.98, 6.61, 13.09], [0.24, 4.67, 13.32], [-0.28, 1.04, 13.56], [-1.85, 4.55, 13.55], [3.06, 4.41, 13.74], [5.32, 2.52, 14.11], [1.67, 5.89, 14.3], [3.23, 2.39, 14.33], [1.14, 2.25, 14.52], [3.36, 0.33, 14.75], [6.26, 0.02, 15.38], [-1.74, 5.17, 15.55], [1.17, 4.86, 16.04], [3.41, 2.87, 16.38], [-0.34, 6.38, 16.52], [1.29, 2.71, 16.5], [-0.8, 2.63, 16.85], [1.41, 0.79, 17.51], [4.8, 4.08, 17.38], [6.36, 0.65, 17.51], [4.3, 0.52, 17.48], [3.41, 5.56, 17.79], [-0.65, 5.22, 18.19], [1.55, 3.53, 18.35], [2.62, 6.57, 31.09], [2.3, 5.07, 28.98], [2.62, 6.57, 26.75], [2.3, 5.08, 24.54], [2.59, 6.6, 22.26], [2.22, 5.12, 20.23], [1.32, 0.57, 31.09], [-2.16, 6.07, 28.98], [1.33, 0.57, 26.75], [-2.17, 6.06, 24.54], [1.33, 0.56, 22.34], [-2.23, 6.1, 20.2], [3.87, 1.57, 31.09], [3.55, 0.07, 28.98], [3.88, 1.57, 26.75], [3.56, 0.08, 24.53], [3.94, 1.59, 22.23], [3.49, 0.1, 20.05], [-0.58, 2.57, 31.09], [6.1, 1.07, 28.98], [-0.58, 2.57, 26.75], [6.1, 1.07, 24.53], [-0.58, 2.53, 22.34], [6.14, 1.05, 19.67], [1.97, 3.57, 31.09], [1.65, 2.07, 28.98], [1.97, 3.57, 26.75], [1.66, 2.06, 24.54], [1.98, 3.58, 22.38], [1.69, 2.0, 20.27], [4.52, 4.57, 31.09], [4.2, 3.07, 28.98], [4.53, 4.57, 26.75], [4.21, 3.06, 24.52], [4.48, 4.54, 22.3], [4.29, 3.15, 19.31], [0.07, 5.57, 31.09], [-0.25, 4.07, 28.98], [0.07, 5.57, 26.75], [-0.26, 4.07, 24.54], [0.04, 5.59, 22.36], [-0.34, 3.94, 20.34]], "relaxed_positions_A": [[1.75, 3.14, 7.38], [4.01, 1.18, 7.58], [0.43, 4.69, 7.46], [1.95, 1.04, 7.31], [-0.05, 0.94, 7.97], [-0.97, 6.05, 8.11], [5.49, 2.45, 8.13], [3.95, 5.86, 8.12], [1.88, 5.85, 8.47], [4.03, 3.86, 8.71], [-0.13, 3.54, 9.22], [2.16, 1.66, 9.53], [5.04, 1.38, 10.09], [4.08, 6.45, 10.31], [3.6, 2.84, 10.52], [2.0, 6.29, 10.52], [-0.09, 6.16, 10.72], [2.17, 4.26, 11.08], [1.66, 0.64, 11.31], [0.09, 4.14, 11.28], [5.01, 4.03, 11.52], [0.2, 2.1, 11.77], [3.11, 1.78, 12.3], [2.12, 6.92, 12.54], [-1.97, 6.62, 13.1], [0.23, 4.67, 13.32], [-0.29, 1.05, 13.56], [-1.85, 4.55, 13.55], [3.06, 4.42, 13.75], [5.31, 2.53, 14.11], [1.66, 5.92, 14.3], [3.22, 2.39, 14.33], [1.13, 2.26, 14.53], [3.33, 0.33, 14.77], [6.26, 0.01, 15.38], [-1.73, 5.15, 15.56], [1.19, 4.87, 16.04], [3.42, 2.9, 16.36], [-0.33, 6.37, 16.54], [1.29, 2.74, 16.51], [-0.79, 2.62, 16.81], [1.44, 0.83, 17.48], [4.83, 4.06, 17.42], [6.37, 0.66, 17.54], [4.3, 0.54, 17.49], [3.44, 5.57, 17.8], [-0.63, 5.2, 18.22], [1.55, 3.59, 18.36], [2.58, 6.58, 31.13], [2.26, 5.08, 29.02], [2.59, 6.58, 26.78], [2.26, 5.08, 24.57], [2.56, 6.61, 22.32], [2.17, 5.14, 20.26], [1.28, 0.58, 31.13], [-2.19, 6.07, 29.02], [1.29, 0.58, 26.78], [-2.2, 6.07, 24.57], [1.29, 0.57, 22.39], [-2.27, 6.11, 20.23], [3.84, 1.58, 31.13], [3.52, 0.08, 29.02], [3.84, 1.58, 26.78], [3.53, 0.1, 24.56], [3.89, 1.6, 22.26], [3.46, 0.11, 20.09], [-0.62, 2.58, 31.13], [6.07, 1.08, 29.02], [-0.61, 2.58, 26.78], [6.06, 1.07, 24.58], [-0.61, 2.52, 22.41], [6.13, 1.06, 19.73], [1.93, 3.58, 31.13], [1.61, 2.08, 29.02], [1.94, 3.58, 26.78], [1.63, 2.07, 24.59], [1.96, 3.58, 22.4], [1.63, 2.01, 20.29], [4.49, 4.58, 31.13], [4.16, 3.08, 29.02], [4.49, 4.58, 26.78], [4.16, 3.08, 24.57], [4.45, 4.56, 22.36], [4.28, 3.15, 19.31], [0.03, 5.58, 31.13], [-0.29, 4.08, 29.02], [0.03, 5.58, 26.78], [-0.29, 4.08, 24.58], [0.0, 5.59, 22.4], [-0.4, 3.94, 20.39]], "largest_force_eV_per_A": 0.035}, "run_times": ["structure search with the learned potential PET-MAD and D3 (90 atoms): 139 s on 16 vCPUs (AMD EPYC).", "r²SCAN+rVV10 relaxation of a slab in our DFT code, 7 runs (42 to 90 atoms): 64 to 348 s each on 16 vCPUs (AMD EPYC, Intel Xeon).", "r²SCAN+rVV10 single point of a slab in our DFT code, 7 runs (42 to 90 atoms): 28 to 495 s each on 16 vCPUs (AMD EPYC, Intel Xeon)."]}